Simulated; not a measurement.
{"material": "amorphous SiO₂/largely crystalline HfO₂ with an oxide layer of 75% Po and 25% Ta", "family": "dipole layers between amorphous silica and largely crystalline hafnia", "design": {"dopant": "Po", "codopant": "Ta", "share": 25}, "added_cations_1e14_per_cm2": {"Po": 5.44, "Ta": 1.81}, "method": "Learned potentials made this structure. NEP89 quenched the two films, and PET-MAD relaxed them, and then, with every mass set to 25 u, melted the middle of the stack at 5000 K, held it at 3200 K for 4.5 ps, cooled it to 1400 K in 9 ps and then to 100 K, and relaxed it. r²SCAN at 500 eV (PAW, Γ point, dipole correction) then relaxed it for up to 12 steps, towards 0.12 eV/Å. Atoms tagged 0 stayed where the potentials put them, and those tagged 2 moved as one body. The undoped stacks' and crystalline oxides' values were calculated beforehand in the DFT code, with the same PAW files. A threshold shift is the vacuum step of a blank, which is the same stack with a layer of HfO₂, less this stack's.", "check_against_measurements": "This method missed its check: for six elements, differences between mean shifts were 0.32 V off, where 0.25 was allowed and predicting no change gives 0.44. That supports a large change's direction, and not its size. The other quantities are unchecked. No measured shift was compared for Po.", "limits": "There is no silicon channel, gate metal or fixed charge, and the layer was put at the interface by hand. The potentials have no explicit long-range electrostatics. PET-MAD's energies favour large dipoles more than r²SCAN's do, so it probably exaggerates differences between layers. The slab's free faces can set its gap. The melt's height is fixed by an assumed volume for each oxide, which the added thickness mostly repeats.", "note": "This is one small glass. Its step scatters from glass to glass by 0.6 to 1.2 V, depending on the layer, so only the mean of many is a prediction. A state's shares are as the DFT code divides it among the atoms, and another division would give other shares.", "zero_of_the_shifts": "The blank only adds HfO₂ to HfO₂, which should shift nothing, yet its vacuum step lies 0.26 ± 0.05 V from that of the stack with no layer, for an unknown cause. So the zero of these shifts is unsure by about that much, and those from the blank were mostly more negative than the measured ones.", "threshold_shift_of_all_cells_V": {"mean": -0.857, "standard_error": 0.063, "cells": 126, "mean_from_the_stack_with_no_layer": -0.587}, "r2SCAN": {"vacuum_step_hafnia_less_silica_eV": -1.036, "slab_gap_eV": 3.33, "highest_filled_state_shares": {"O": 0.95, "Si": 0.0, "Hf": 0.04, "Ta": 0.0, "Po": 0.01}, "lowest_empty_state_shares": {"O": 0.45, "Si": 0.02, "Hf": 0.04, "Ta": 0.01, "Po": 0.48}, "threshold_shift_V": 0.268, "largest_force_left_eV_per_angstrom": 0.189, "dopants": {"Po": {"effective_coordination_number": 3.68, "oxygen_bond_angstrom": 2.085, "share_of_its_oxygens_on_Si": 0.33, "share_of_its_oxygens_on_Hf": 0.67}, "Ta": {"effective_coordination_number": 5.54, "oxygen_bond_angstrom": 1.97, "share_of_its_oxygens_on_Si": 0.1, "share_of_its_oxygens_on_Hf": 0.7}}, "Si_O_Si_bridges": 41, "oxygens_on_one_Si": 14, "O_O_bonds": 0}, "structure_from_the_learned_potentials": {"cell_angstrom": [10.5, 10.5, 30.0], "elements": "O Si Si O O Si Si O O Si O O O O O O Si Si O O O O O Si O O O O O Si O O Si Si Si O O O O O Si O Si O O Si O Si O O O O O O Si Si Si O Si O Si O O O O O Si Si Si O O O O O Hf O O O O O Hf O Hf O Hf O O O O Hf O O O O O Hf O Hf Hf O Hf O O Hf Hf O O O O Hf O O Hf O O Hf Hf O Hf Hf O Hf Hf O O O Hf O O O O Hf O Hf O O Hf Hf O O O O O O O O O Ta Ta O O O Po Po O Po O O Po O O O Po O O O O Po O", "tags": "1000100101101101111100110000111110100111001011001001100111001011001001112222122121212212112222211222212112121122122112121111112121122112221111111111111111111111111111111", "positions_angstrom": [[0.588, 3.362, 10.999], [0.858, 0.258, 6.785], [0.683, 7.931, 6.437], [0.767, 7.976, 8.067], [5.964, 0.496, 16.69], [5.648, 7.048, 6.691], [1.409, 3.101, 6.85], [9.082, 3.894, 13.087], [6.904, 7.275, 5.639], [2.776, 0.085, 10.98], [0.297, 7.866, 12.092], [8.52, 2.298, 8.312], [3.768, 4.119, 14.884], [4.371, 10.422, 10.838], [2.857, 6.079, 8.157], [2.238, 0.017, 12.509], [0.626, 6.299, 11.8], [8.724, 2.215, 19.011], [8.257, 7.865, 11.306], [2.114, 9.272, 10.261], [10.346, 3.455, 6.592], [1.143, 9.414, 5.903], [1.378, 1.243, 16.8], [9.612, 8.741, 11.44], [4.306, 6.373, 6.036], [8.108, 4.556, 7.091], [7.948, 8.412, 7.724], [8.141, 2.042, 5.839], [9.233, 9.92, 12.411], [7.594, 2.566, 9.632], [6.496, 0.252, 12.29], [2.984, 4.208, 10.158], [9.096, 4.113, 14.704], [8.178, 8.204, 6.103], [5.952, 0.185, 10.768], [1.36, 10.481, 8.308], [1.685, 6.778, 5.909], [2.397, 1.546, 10.411], [6.467, 9.482, 9.761], [9.65, 5.665, 11.447], [8.206, 0.493, 6.393], [6.148, 6.028, 7.84], [9.582, 0.425, 13.597], [6.993, 0.261, 7.488], [3.791, 2.236, 12.79], [6.579, 0.314, 13.948], [1.627, 2.932, 8.437], [8.802, 3.104, 6.916], [10.014, 9.291, 9.969], [5.395, 8.51, 7.421], [6.852, 3.969, 9.342], [8.566, 2.638, 10.912], [0.932, 6.656, 18.574], [9.749, 0.4, 6.907], [2.838, 5.842, 6.563], [1.878, 3.012, 10.03], [8.227, 6.284, 10.978], [4.175, 5.43, 12.786], [6.639, 9.308, 8.156], [1.596, 1.596, 6.217], [9.77, 2.998, 11.917], [2.412, 4.269, 6.277], [10.143, 3.044, 15.289], [6.41, 1.536, 10.001], [9.667, 7.594, 5.914], [8.064, 9.692, 5.398], [2.9, 5.799, 9.768], [0.899, 9.18, 9.158], [7.376, 5.182, 8.408], [8.281, 6.087, 9.367], [9.516, 5.675, 15.072], [4.182, 6.655, 10.327], [4.716, 6.457, 22.791], [4.386, 8.206, 24.602], [3.237, 9.956, 24.176], [7.195, 4.707, 24.555], [7.555, 3.971, 15.322], [9.639, 8.209, 24.599], [7.237, 9.96, 22.596], [5.782, 2.126, 18.586], [0.574, 1.207, 23.069], [3.809, 7.654, 13.964], [5.83, 4.706, 23.077], [3.566, 9.232, 17.215], [3.24, 2.956, 24.173], [1.942, 4.712, 24.552], [6.247, 6.738, 15.02], [7.243, 6.451, 22.594], [6.206, 4.884, 20.93], [1.808, 10.009, 20.328], [4.713, 2.957, 22.783], [4.712, 9.959, 22.791], [9.965, 6.46, 22.786], [1.941, 1.207, 24.542], [9.638, 4.712, 24.602], [6.483, 2.384, 16.629], [5.745, 4.475, 17.195], [8.493, 6.457, 24.179], [5.828, 1.209, 23.08], [9.636, 1.202, 24.597], [8.492, 2.958, 24.184], [8.488, 8.937, 19.788], [1.988, 2.961, 22.589], [1.82, 2.873, 20.244], [5.621, 2.98, 20.306], [7.244, 2.957, 22.598], [3.695, 6.064, 19.128], [9.964, 2.961, 22.794], [0.557, 8.019, 20.828], [0.459, 3.104, 17.153], [9.958, 9.957, 22.781], [7.197, 8.206, 24.548], [2.712, 5.996, 14.506], [1.988, 9.954, 22.588], [1.992, 6.456, 22.589], [6.93, 10.056, 20.412], [3.594, 4.488, 17.168], [4.382, 1.211, 24.601], [4.812, 7.895, 19.286], [3.24, 6.456, 24.177], [8.598, 6.408, 19.428], [4.833, 8.162, 15.672], [2.046, 6.437, 20.228], [1.663, 4.809, 16.184], [1.037, 4.712, 20.867], [2.086, 3.63, 18.34], [0.579, 4.711, 23.074], [1.513, 6.307, 10.428], [1.945, 8.209, 24.546], [9.575, 7.727, 17.215], [4.129, 2.506, 16.839], [8.492, 9.956, 24.178], [7.194, 1.211, 24.556], [4.348, 0.693, 17.81], [5.862, 7.512, 17.514], [4.385, 4.702, 24.596], [0.578, 8.21, 23.071], [5.826, 8.208, 23.077], [10.326, 2.552, 19.065], [0.885, 1.179, 21.023], [3.071, 8.351, 20.241], [7.827, 3.488, 19.625], [5.958, 8.167, 20.895], [8.356, 2.198, 17.427], [1.348, 7.268, 15.458], [9.855, 4.754, 17.475], [5.411, 9.862, 19.084], [0.166, 6.225, 16.576], [9.912, 8.038, 19.116], [10.248, 1.685, 12.766], [8.167, 0.583, 14.355], [2.902, 0.843, 19.388], [7.094, 5.943, 16.649], [5.136, 3.533, 13.484], [0.341, 0.021, 14.53], [1.5, 9.746, 16.42], [3.026, 10.469, 15.118], [1.372, 5.606, 13.023], [5.159, 7.024, 12.112], [3.735, 3.365, 20.331], [5.826, 1.174, 21.072], [6.84, 5.75, 11.672], [2.129, 1.413, 13.975], [0.612, 9.551, 18.73], [3.806, 6.367, 16.253], [5.911, 9.474, 14.507], [8.259, 0.957, 19.853], [8.288, 5.112, 20.864], [5.965, 1.769, 14.51]]}, "structure_after_r2SCAN": {"cell_angstrom": [10.5, 10.5, 30.0], "elements": "O Si Si O O Si Si O O Si O O O O O O Si Si O O O O O Si O O O O O Si O O Si Si Si O O O O O Si O Si O O Si O Si O O O O O O Si Si Si O Si O Si O O O O O Si Si Si O O O O O Hf O O O O O Hf O Hf O Hf O O O O Hf O O O O O Hf O Hf Hf O Hf O O Hf Hf O O O O Hf O O Hf O O Hf Hf O Hf Hf O Hf Hf O O O Hf O O O O Hf O Hf O O Hf Hf O O O O O O O O O Ta Ta O O O Po Po O Po O O Po O O O Po O O O O Po O", "tags": "1000100101101101111100110000111110100111001011001001100111001011001001112222122121212212112222211222212112121122122112121111112121122112221111111111111111111111111111111", "positions_angstrom": [[0.85, 3.142, 11.002], [0.858, 0.258, 6.785], [0.683, 7.931, 6.437], [0.767, 7.976, 8.067], [6.602, 0.27, 16.465], [5.648, 7.048, 6.691], [1.409, 3.101, 6.85], [9.504, 3.787, 13.031], [6.904, 7.275, 5.639], [2.92, -0.008, 10.833], [0.482, 7.748, 12.138], [8.52, 2.298, 8.312], [4.294, 3.909, 14.8], [4.515, 10.268, 10.962], [2.857, 6.079, 8.157], [2.154, 0.008, 12.256], [0.865, 6.199, 11.821], [9.396, 1.95, 18.881], [8.433, 7.714, 11.299], [2.259, 9.189, 10.102], [10.346, 3.455, 6.592], [1.143, 9.414, 5.903], [1.955, 1.052, 16.656], [9.755, 8.608, 11.552], [4.306, 6.373, 6.036], [8.108, 4.556, 7.091], [7.948, 8.412, 7.724], [8.141, 2.042, 5.839], [9.288, 9.605, 12.679], [7.631, 2.584, 9.643], [6.718, 0.243, 12.288], [3.178, 4.133, 10.07], [9.659, 3.948, 14.63], [8.178, 8.204, 6.103], [6.074, 0.143, 10.81], [1.36, 10.481, 8.308], [1.685, 6.778, 5.909], [2.752, 1.46, 10.173], [6.564, 9.463, 9.768], [9.911, 5.557, 11.37], [8.206, 0.493, 6.393], [6.148, 6.028, 7.84], [9.758, 0.294, 13.628], [6.993, 0.261, 7.488], [3.944, 2.131, 12.643], [6.816, 0.212, 13.96], [1.627, 2.932, 8.437], [8.802, 3.104, 6.916], [10.126, 9.315, 10.13], [5.395, 8.51, 7.421], [6.852, 3.969, 9.342], [8.687, 2.707, 10.858], [1.605, 6.386, 18.414], [9.749, 0.4, 6.907], [2.838, 5.842, 6.563], [2.104, 2.912, 9.963], [8.458, 6.136, 10.958], [4.492, 5.222, 12.645], [6.639, 9.308, 8.156], [1.596, 1.596, 6.217], [9.973, 2.832, 11.821], [2.412, 4.269, 6.277], [10.756, 2.881, 15.122], [6.475, 1.534, 10.068], [9.667, 7.594, 5.914], [8.064, 9.692, 5.398], [3.072, 5.736, 9.735], [0.899, 9.18, 9.158], [7.376, 5.182, 8.408], [8.382, 6.008, 9.34], [10.035, 5.506, 15.027], [4.397, 6.543, 10.252], [5.481, 6.152, 22.638], [5.151, 7.902, 24.449], [4.002, 9.652, 24.023], [7.96, 4.402, 24.403], [8.153, 3.748, 15.295], [10.404, 7.905, 24.446], [8.002, 9.656, 22.444], [6.551, 1.807, 18.444], [1.339, 0.902, 22.917], [4.311, 7.414, 13.862], [6.595, 4.402, 22.925], [4.121, 9.157, 16.853], [4.005, 2.652, 24.021], [2.708, 4.408, 24.399], [6.846, 6.478, 14.893], [8.008, 6.146, 22.442], [6.927, 4.609, 20.786], [2.522, 9.711, 20.181], [5.478, 2.652, 22.63], [5.477, 9.655, 22.639], [10.73, 6.156, 22.633], [2.706, 0.902, 24.389], [10.403, 4.408, 24.45], [7.15, 2.152, 16.493], [6.366, 4.254, 17.108], [9.258, 6.153, 24.026], [6.594, 0.904, 22.928], [10.401, 0.898, 24.445], [9.257, 2.653, 24.031], [9.156, 8.74, 19.542], [2.753, 2.656, 22.437], [2.537, 2.571, 20.088], [6.356, 2.695, 20.151], [8.009, 2.653, 22.445], [4.372, 5.745, 18.977], [10.729, 2.656, 22.641], [1.276, 7.745, 20.686], [1.038, 2.87, 17.04], [10.723, 9.652, 22.628], [7.962, 7.902, 24.395], [3.177, 5.757, 14.404], [2.753, 9.65, 22.436], [2.758, 6.152, 22.437], [7.602, 9.794, 20.263], [4.218, 4.246, 17.085], [5.148, 0.907, 24.449], [5.545, 7.559, 19.219], [4.005, 6.151, 24.024], [9.38, 6.164, 19.422], [5.404, 7.85, 15.567], [2.72, 6.142, 20.064], [2.222, 4.588, 16.064], [1.757, 4.42, 20.726], [2.679, 3.411, 18.206], [1.344, 4.406, 22.922], [1.735, 6.254, 10.458], [2.71, 7.904, 24.393], [10.193, 7.504, 17.126], [4.767, 2.272, 16.838], [9.257, 9.652, 24.025], [7.959, 0.907, 24.404], [5.032, 0.445, 17.688], [6.462, 7.256, 17.39], [5.15, 4.398, 24.444], [1.343, 7.906, 22.918], [6.591, 7.904, 22.925], [10.99, 2.297, 18.967], [1.612, 0.877, 20.863], [3.786, 8.043, 20.066], [8.516, 3.258, 19.446], [6.731, 7.864, 20.761], [9.074, 1.918, 17.284], [1.909, 7.097, 15.402], [10.422, 4.514, 17.377], [6.066, 9.528, 18.928], [0.77, 5.995, 16.513], [10.588, 7.793, 18.999], [10.289, 1.435, 12.584], [8.374, 0.634, 14.398], [3.592, 0.553, 19.232], [7.697, 5.696, 16.504], [5.414, 3.277, 13.259], [0.554, -0.018, 14.528], [2.073, 9.568, 16.213], [3.298, 10.325, 14.689], [1.681, 5.514, 13.011], [5.432, 6.855, 11.988], [4.467, 3.057, 20.089], [6.487, 0.879, 20.916], [7.108, 5.562, 11.68], [2.271, 1.284, 13.797], [1.345, 9.267, 18.577], [4.345, 6.14, 16.129], [6.287, 9.262, 14.369], [8.924, 0.722, 19.76], [9.008, 4.797, 20.76], [6.145, 1.665, 14.45]]}, "run_times": ["melt and quench of 2 cells with the learned potential PET-MAD, 64 runs (169 atoms): 2,143 to 4,948 s each on 4 vCPUs (AMD EPYC, Intel Xeon).", "r²SCAN relaxation, 128 runs (169 atoms): 543 to 2,041 s each on 16 vCPUs (AMD EPYC, Intel Xeon).", "HSE06 single point, 4 runs (169 atoms): 779 to 1,603 s each on 16 vCPUs (AMD EPYC)."]}